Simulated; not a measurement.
{"formula": "Co5Ni6Rh", "space_group": "Cmmm", "property": "plasma frequency and Fermi velocity", "method": {"name": "r²SCAN", "program": "The DFT code and BoltzTraP2 26.3.1", "known_error": "In our tests on 28 metals, its plasma frequencies missed the measured ones by 13% in the median and were mostly too high, most of all in the magnets Fe and FeSn, at 1.7 and 2.6 times the measured."}, "notes": ["BoltzTraP2 interpolated the bands from 13117 irreducible k-points. The sums over the Fermi surface are at 300 K, without spin–orbit coupling. The plasma frequency is Drude's, unscreened. All electrons are taken to have one mean free path λ, which isn't calculated. Correlations that make electrons heavier are left out.", "These are the figures of the magnetic order that is given, and can change much with that order.", "The remaining notes are on the crystal's structure and ground state.", "r²SCAN puts the magnetic metals Cr, Fe and Co too low in energy beside many of their compounds, so one that has been made can seem unstable, most of all where that element is among its competing phases.", "r²SCAN can give a metal moments that are too large, or that the real one lacks, and can choose the wrong order."], "caution": "The crystal's structure or ground state is in some doubt; see the notes after the results.", "structure": {"cell": {"a": 3.48, "b": 10.431, "c": 7.25}, "sites": [["Co", "2a", 0, 0, 0], ["Co", "4i", 0, 0.3339, 0], ["Co", "4j", 0, 0.3281, 0.5], ["Ni", "4l", 0, 0.5, 0.2438], ["Ni", "8n", 0, 0.168, 0.2457], ["Rh", "2d", 0, 0, 0.5]], "relaxed_in": "r²SCAN", "starting_structure": "a calculated one from the Alexandria database"}, "values": {"plasma_frequency_eV": 6.28, "rms_fermi_velocity_1e5_m_per_s": 4.97, "resistivity_times_mean_free_path_1e-16_ohm_m2": 7.66, "lowest_plasma_frequency_eV": 6.1, "highest_plasma_frequency_eV": 6.41, "resistivity_times_mean_free_path_along_best_axis_1e-16_ohm_m2": 7.41, "resistivity_times_mean_free_path_along_worst_axis_1e-16_ohm_m2": 8.15, "spin_polarisation_of_current_percent": 44}, "ground_state": {"method": "r²SCAN", "program": "dft", "energy_above_hull_meV_per_atom": 12, "magnetic_order": "ferromagnetic"}, "notes_on_the_results": {"notes": ["The plasma frequency is 6.41 eV along b, 6.33 along a and 6.10 along c, with a root mean square of 6.28.", "The resistivity times λ is 7.41 × 10⁻¹⁶ Ω m² along a, 7.46 along b and 8.15 along c, with a harmonic mean of 7.66.", "The mean plasma frequency is 5.34 eV for the majority spin and 3.31 eV for the minority spin, which add in squares. In these sums the two spins have 0.14 and 0.53 states per eV and atom, with root-mean-square velocities of 9.14 and 2.96 × 10⁵ m/s. With one relaxation time, the current's spin polarisation is 44%, in favour of the majority spin.", "The remaining notes are on the crystal's structure and ground state.", "The ground state leaves out spin–orbit coupling, which is strong on Rh, and can change or remove the moments, and with them the order and any gap."]}, "run_times": {"this_property": ["r²SCAN single point with band energies, 72 runs (12 atoms, 750 k-points, spin-polarised): from 19 s (bands at 120 k-points) to 1.8 min (bands at 320 k-points) on 16 vCPUs, summing to 62 min.", "BoltzTraP2, band interpolation and Boltzmann transport, 4 runs (12 atoms, 23 bands): from 38 s (120 irreducible k-points) to 61 s (1,820 irreducible k-points) on 4 vCPUs (AMD EPYC), summing to 3.2 min.", "BoltzTraP2, band interpolation and Boltzmann transport, 2 runs (12 atoms, 23 bands): 2.1 min (4,806 irreducible k-points) and 12 min (13,117 irreducible k-points) on 32 vCPUs (Intel Xeon).", "Together these used 24 vCPU-hours."]}}